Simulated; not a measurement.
{"formula": "Ba8CuAg2", "space_group": "C2/m", "property": "Bader charges", "method": {"name": "r²SCAN, with Bader's analysis of the density", "program": "our DFT code", "known_error": "In our tests on over 100 crystals, our DFT code's and VASP's mean charges of an element differed by 0.01 e in the median, and by about 0.3 e at most, in perchlorates, where our DFT code's match a calculation with all the electrons."}, "notes": ["Sites are numbered by element in the order of the structure's list, and are given only where an element's atoms differ by 0.05 e or more.", "A Bader charge is not an oxidation state: in a salt it's usually smaller, and in an alloy it also counts how the atoms share the space.", "Our own script averages the atoms' charges, and gives any maximum of the density on a bond between two like atoms of a non-metal or metalloid to those atoms."], "caution": "Some of these results are doubtful; see the notes after them.", "values": {"mean_charges_e": null}, "structure": {"cell": {"a": 21.591, "b": 5.761, "c": 8.009, "beta": 101.43}, "sites": [["Ba", "4i", 0.085, 0, 0.412], ["Ba", "4i", 0.1595, 0, 0.9703], ["Ba", "4i", 0.2857, 0, 0.6671], ["Ba", "4i", 0.4606, 0, 0.1934], ["Cu", "2a", 0, 0, 0], ["Ag", "4i", 0.3038, 0, 0.2549]], "relaxed_in": "r²SCAN", "starting_structure": "a calculated one from the Alexandria database"}, "ground_state": {"method": "r²SCAN", "program": "our DFT code", "energy_above_hull_meV_per_atom": 72, "magnetic_order": "none"}, "notes_on_the_results": {"notes": ["A run for this analysis departs from the ground state's: a moment differs by 0.57 μB. So one of the two isn't converged, or they are in different states. For that reason its figures, which follow, don't count as the crystal's values.", "Bader charges, in e, as each element's mean: Ba +0.68, Cu −1.93 and Ag −1.77.", "Where an element's atoms differ, their charges by site are: Ba1 +0.55, Ba2 +0.85, Ba3 +0.69 and Ba4 +0.64.", "The atoms' regions have mean volumes, in Å³, of: Ba 41.9, Cu 49.6 and Ag 51.7.", "The remaining notes are on the crystal's structure and ground state.", "No moments are counted, by the atomic spheres and the net moment, but the run that gives the ground state's energy is spin-polarised, which the real crystal may not be. Its spin density's absolute value adds up to 0.21 μB per atom. Other results here may be for a state without spin."]}, "run_times": {"this_property": ["Our DFT code, r²SCAN single point with Bader charges (11 atoms, 200 k-points, spin-polarised): 11 min on 16 vCPUs (AMD EPYC)."]}}